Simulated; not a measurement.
{"formula": "Bi2Mo2O9", "space_group": "P2_1/c", "property": "the optical frequencies, with the atoms that move in each", "method": {"name": "lattice dynamics at Γ, starting from the crystal as relaxed in revPBE+D3", "program": "our DFT code", "run_in": "revPBE+D3", "as_run": ["Our DFT code calculated the vibrations at Γ by perturbation theory in revPBE+D3, for the relaxed crystal."], "in_general": "The harmonic frequencies at the zone centre of the primitive cell are calculated in the ground state's own method and magnetic order, for a metal or an insulator. They leave out the longitudinal shift, anharmonicity and the rest of the zone, so they can't show that a crystal is stable. Against 15 or more crystals' measurements, r²SCAN's and HSE06's highest frequency was typically 2 or 3% off, more if soft. Our DFT code gives the force constants, or VASP the forces on displaced atoms, from which our own scripts take them. The scripts impose the crystal's symmetry and the acoustic sum rule, and find the modes."}, "notes": ["Our DFT code calculated the vibrations at Γ by perturbation theory in revPBE+D3, for the relaxed crystal."], "caution": "Some of these results are doubtful; see the notes after them.", "structure": {"cell": {"a": 11.91, "b": 10.85, "c": 16.875, "beta": 134.73}, "sites": [["Bi", "4e", 0.0035, 0.1238, 0.2451], ["Bi", "4e", 0.3383, 0.6242, 0.2527], ["Bi", "4e", 0.3446, 0.6216, 0.6022], ["Bi", "4e", 0.3576, 0.1185, 0.6003], ["Mo", "4e", 0.0032, 0.6248, 0.9201], ["Mo", "4e", 0.0058, 0.6272, 0.5882], ["Mo", "4e", 0.3295, 0.6236, 0.9182], ["Mo", "4e", 0.3355, 0.1302, 0.9186], ["O", "4e", 0.0853, 0.2408, 0.6823], ["O", "4e", 0.0844, 0.5054, 0.9007], ["O", "4e", 0.0941, 0.0058, 0.9074], ["O", "4e", 0.0962, 0.745, 0.6933], ["O", "4e", 0.1395, 0.201, 0.0398], ["O", "4e", 0.1504, 0.054, 0.5993], ["O", "4e", 0.1585, 0.5629, 0.6037], ["O", "4e", 0.1672, 0.6891, 0.0564], ["O", "4e", 0.2094, 0.5128, 0.81], ["O", "4e", 0.216, 0.2508, 0.9005], ["O", "4e", 0.2187, 0.745, 0.909], ["O", "4e", 0.2218, 0.009, 0.8188], ["O", "4e", 0.4343, 0.5476, 0.0465], ["O", "4e", 0.4452, 0.0632, 0.0544], ["O", "4e", 0.4537, 0.6938, 0.9055], ["O", "4e", 0.4534, 0.1884, 0.9002], ["O", "4e", 0.4701, 0.7372, 0.7524], ["O", "4e", 0.4767, 0.0037, 0.7488]], "relaxed_in": "revPBE+D3", "starting_structure": "a measured one from the Crystallography Open Database"}, "values": {"lowest_optical_vibration_at_Γ_in_cm⁻¹": 39, "highest_vibration_at_Γ_without_the_longitudinal_shift_in_cm⁻¹": 900}, "notes_on_the_results": {"notes": ["Optical vibrations at Γ in cm⁻¹, each with the element that has the largest share of its kinetic energy: 39 (93% Bi), 39 (78% Bi), 41 (78% Bi), 43 (86% Bi), 44 (82% Bi), 44 (76% Bi), 45 (89% Bi), 47 (70% Bi), 47 (84% Bi), 48 (80% Bi), 48 (85% Bi), 53 (75% Bi), 53 (76% Bi), 55 (83% Bi), 56 (75% Bi), 57 (44% Bi), 60 (70% Bi), 61 (79% Bi), 61 (64% Bi), 63 (61% Bi), 64 (56% Bi), 65 (58% Bi), 65 (38% Mo), 67 (36% Bi), 67 (78% Bi), 67 (76% Bi), 68 (42% Bi), 70 (50% Mo), 70 (71% Bi), 71 (68% Bi), 74 (59% Bi), 74 (73% Bi), 75 (53% Bi), 76 (37% Bi), 76 (74% Bi), 77 (39% Mo), 78 (49% Bi), 78 (51% Bi), 79 (44% Bi), 80 (78% Bi), 82 (53% Bi), 83 (40% Mo), 83 (37% Bi), 83 (57% Bi), 84 (45% Mo), 86 (38% O), 87 (37% Mo), 87 (51% Mo), 87 (36% Bi), 88 (40% Bi), 89 (49% Mo), 92 (41% Mo), 93 (46% Bi), 94 (51% Mo), 96 (42% Bi), 98 (46% Mo), 98 (41% O), 99 (41% Bi), 100 (38% Bi), 102 (36% Bi), 102 (54% Bi), 103 (62% O), 103 (39% Bi), 104 (42% O), 105 (42% O), 107 (42% Mo), 108 (41% Mo), 108 (44% Mo), 110 (46% Mo), 111 (39% Bi), 112 (41% O), 115 (41% Mo), 116 (47% Bi), 116 (36% Mo), 117 (47% Mo), 119 (43% O), 120 (45% Mo), 120 (40% O), 121 (36% Mo), 122 (40% O), 122 (52% Bi), 123 (43% O), 125 (48% O), 128 (42% Bi), 129 (44% Mo), 129 (49% Mo), 132 (42% O), 134 (40% Mo), 134 (48% O), 135 (62% O), 136 (47% O), 137 (47% O), 141 (42% O), 143 (46% O), 146 (52% O), 146 (48% O), 148 (76% O), 151 (58% O), 156 (84% O), 159 (79% O), 160 (89% O), 162 (88% O), 162 (68% O), 165 (89% O), 165 (77% O), 168 (83% O), 169 (82% O), 171 (69% O), 173 (85% O), 174 (84% O), 174 (86% O), 176 (74% O), 177 (82% O), 178 (85% O), 178 (87% O), 180 (81% O), 182 (86% O), 185 (92% O), 187 (81% O), 188 (78% O), 188 (90% O), 191 (95% O), 194 (87% O), 194 (86% O), 194 (85% O), 198 (90% O), 198 (89% O), 199 (89% O), 203 (91% O), 205 (92% O), 206 (83% O), 208 (89% O), 209 (84% O), 212 (88% O), 214 (92% O), 216 (92% O), 217 (82% O), 218 (83% O), 227 (91% O), 228 (87% O), 233 (91% O), 235 (83% O), 238 (84% O), 239 (91% O), 244 (86% O), 246 (91% O), 251 (89% O), 254 (87% O), 254 (89% O), 256 (90% O), 257 (93% O), 258 (89% O), 260 (91% O), 262 (89% O), 273 (83% O), 274 (96% O), 276 (91% O), 280 (93% O), 282 (96% O), 282 (95% O), 284 (83% O), 289 (87% O), 289 (93% O), 290 (89% O), 292 (98% O), 294 (98% O), 295 (98% O), 295 (91% O), 295 (93% O), 300 (88% O), 300 (94% O), 300 (85% O), 305 (96% O), 306 (94% O), 309 (95% O), 309 (95% O), 312 (95% O), 312 (92% O), 314 (99% O), 319 (94% O), 321 (92% O), 321 (96% O), 323 (95% O), 328 (96% O), 329 (95% O), 330 (97% O), 332 (97% O), 334 (97% O), 334 (98% O), 336 (98% O), 338 (95% O), 338 (99% O), 339 (95% O), 341 (98% O), 347 (97% O), 350 (96% O), 351 (92% O), 352 (96% O), 353 (93% O), 354 (94% O), 354 (96% O), 355 (95% O), 356 (97% O), 358 (95% O), 358 (95% O), 360 (96% O), 361 (94% O), 361 (94% O), 364 (93% O), 365 (94% O), 366 (96% O), 367 (94% O), 368 (94% O), 371 (96% O), 373 (94% O), 374 (96% O), 375 (93% O), 376 (93% O), 377 (95% O), 378 (97% O), 378 (92% O), 379 (87% O), 384 (90% O), 385 (99% O), 385 (90% O), 385 (88% O), 387 (94% O), 387 (92% O), 392 (91% O), 407 (99% O), 408 (98% O), 411 (98% O), 411 (98% O), 427 (98% O), 429 (97% O), 447 (92% O), 448 (92% O), 453 (93% O), 488 (94% O), 493 (95% O), 507 (95% O), 555 (98% O), 558 (98% O), 578 (97% O), 581 (97% O), 696 (78% O), 696 (77% O), 701 (76% O), 702 (78% O), 703 (76% O), 709 (78% O), 712 (78% O), 715 (79% O), 715 (79% O), 717 (78% O), 717 (79% O), 720 (79% O), 729 (78% O), 736 (77% O), 737 (79% O), 743 (78% O), 743 (77% O), 744 (79% O), 744 (79% O), 744 (76% O), 746 (77% O), 749 (78% O), 750 (80% O), 754 (78% O), 754 (79% O), 760 (81% O), 764 (78% O), 764 (79% O), 768 (80% O), 768 (79% O), 777 (80% O), 777 (79% O), 783 (80% O), 785 (79% O), 792 (80% O), 793 (80% O), 794 (82% O), 802 (81% O), 807 (82% O), 809 (81% O), 815 (85% O), 824 (86% O), 833 (86% O), 836 (85% O), 844 (89% O), 854 (94% O), 861 (91% O), 862 (93% O), 870 (98% O), 870 (99% O), 871 (98% O), 874 (93% O), 874 (98% O), 876 (97% O), 877 (97% O), 878 (96% O), 880 (93% O), 881 (93% O), 883 (93% O), 894 (89% O), 895 (92% O), 896 (90% O), 898 (90% O), 900 (87% O). In a polar crystal these are the transverse frequencies.", "Each element's frequency in cm⁻¹, if one of its atoms moved in every primitive cell, all in step, with the other atoms held, as a root mean square over sites and directions: Bi 110, Mo 385 and O 473. The root mean square of all the frequencies at Γ, with the three acoustic ones as zero, is 424 cm⁻¹."], "on_the_method": {"caveats": ["D3's coefficients change steeply with this crystal's size, which may have given it a false cell, energy, modulus or magnetic order."]}}, "run_times": {"this_calculation": ["Our DFT code, revPBE+D3 DFPT Γ-point phonons with their ground state (104 atoms, 12 k-points): 49 min on 16 vCPUs (AMD EPYC)."]}}